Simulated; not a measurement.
{"formula": "Ta5VIr2", "space_group": "P-4m2", "property": "optical response and colour of a metal", "method": {"name": "r²SCAN", "program": "dft", "known_error": "In our tests on 21 metals, its reflectance near 633 nm missed the measured one by 4 percentage points in the median, but by 19 to 28 in copper, TiN and AuAl₂, and in an earlier test by 38 in VN."}, "notes": ["The spectrum is that of independent particles, without local fields or spin–orbit coupling. The free electrons' damping isn't calculated, but taken as 0.1 eV. The transitions between bands are smeared by 0.1 eV, and their lifetimes, which would smooth peaks and dips, are left out.", "A reflectance is a flat surface's at normal incidence, and the colour is that of its mirror reflection in daylight. They and ε are means over polarisations. The film is free-standing and has that mean ε, and the sunlight is AM1.5G. The sphere is far smaller than the wavelength, and a value for a range is a mean over photon energy.", "The lowest plasmon is taken as the first energy at which ε₁ rises through zero with an ε₂ under 2, or under 5 if that zero is sharp. The strongest peak of energy loss can lie far higher. Over 8 eV ε₁ often grazes zero, so the plasmon can be many eV wide, and another zero could have counted. Its energy hasn't been tested against measurement."], "structure": {"cell": {"a": 5.108, "c": 5.041}, "sites": [["Ta", "1a", 0, 0, 0], ["Ta", "4k", 0.2496, 0.5, 0.2526], ["V", "1d", 0, 0, 0.5], ["Ir", "2g", 0, 0.5, 0.7499]], "relaxed_in": "r²SCAN", "starting_structure": "a calculated one from the Open Quantum Materials Database"}, "values": {"unscreened_plasma_energy_of_free_electrons_eV": 3.71, "polarisation_of_plasmon_and_onset": "none, as they are those of the mean ε", "lowest_plasmon_eV": 23.5, "interband_onset_eV": null, "reflectance_percent": {"450 nm": 64, "550 nm": 64, "633 nm": 63, "650 nm": 63}, "permittivity_at_633_nm": {"ε1": 3.3, "ε2": 40}, "interband_ε2": {"0.5 eV": 95, "0.75 eV": 64, "1 eV": 58, "1.25 eV": 37, "1.5 eV": 40, "2 eV": 39, "3 eV": 19, "5 eV": 11}, "colour_CIELAB": {"L*": 84, "a*": -1, "b*": 0, "C*": 1}, "sunlight_absorbed_by_an_opaque_piece_percent": 36, "daylight_through_a_10_nm_film_percent": 11, "width_of_hyperbolic_range_eV": 0.0, "absorption_of_a_small_sphere_in_water_um2_per_um3": {"400 to 700 nm": 9.3, "700 to 1350 nm": 3.2}, "mean_interband_ε2_from_800_to_2500_nm": 55}, "ground_state": {"method": "r²SCAN", "program": "dft", "energy_above_hull_meV_per_atom": 27, "magnetic_order": "none"}, "notes_on_the_results": {"notes": ["The mean ε₁ first rises through zero at 0.33 eV, but with an ε₂ of 93 that is too damped to count as a plasmon. The lowest zero that is sharp, or has little loss, is the plasmon at 23.50 eV.", "Up to 8 eV, the mean ε₂ of the transitions between bands has a local peak of 94 at 0.5 eV. It is already over 1 at 0.3 eV, the lowest energy that is looked at, so no onset is given. A clear window, in which it stays under 1 just above the plasmon, is looked for only where the plasmon lies under 5 eV.", "At 633 nm, depending on the polarisation, it reflects 62% across c and 64% along c, a contrast of 2 points.", "The absorption of a small sphere of it in water has no strong, clear peak between 0.5 and 5 eV, but rises to 46 μm² per μm³ by 5 eV. The sphere's plasmon needs ε₁ near −3.5 and a small ε₂.", "From 2.03 eV to 2.22 eV, ε₁ is negative for one polarisation and positive for another, and that is the widest of several such stretches. But to count as hyperbolic it has to be larger in size than ε₂ in both, and no such range is 0.05 eV wide. Within that stretch it comes nearest at 2.13 eV, where ε is 2.5 + 37i across c and −2.7 + 38i along c."]}, "run_times": {"this_property": ["r²SCAN single point with independent-particle optics (8 atoms, 432 k-points, 138 bands, k·p interpolation between the k-points): 86 s on 4 vCPUs (AMD EPYC)."]}}